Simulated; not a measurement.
{"material": "Ge₀.₈₇₅Sn₀.₁₂₅/In₀.₃₁₂₅Al₀.₆₈₇₅P on Ge(110)", "family": "junctions between semiconductors of different families", "design": {"substrate": "Ge", "face": "110", "first": "Ge0.875Sn0.125", "second": "In0.3125Al0.6875P"}, "junction": "Ge₀.₈₇₅Sn₀.₁₂₅/In₀.₃₁₂₅Al₀.₆₈₇₅P on Ge(110)", "substrate": "Ge", "face": "110", "method": "VASP. Each layer is strained to the substrate's lattice and relaxed in r²SCAN+rVV10. Its band edges are HSE06's, plus the shift that spin–orbit coupling gives the valence edge in r²SCAN. A superlattice of the two, relaxed in r²SCAN, lines them up. An alloy's conduction edge is the centre of its lowest unfolded valley. Its valence edge comes from the centre of its cell's three top levels, split again by the standard three-band formula, with its parents' calculated splitting under this strain and the cell's own strength of spin–orbit coupling.", "check_against_measurements": {"summary": "Against 14 measured junctions between families, the barrier for holes missed by 0.38 eV on average and by up to 0.75. Ten have germanium or its tin alloy as one side, six of them from one laboratory, and all ten steps came out too large in size. Only two join a III–V to a II–VI, and both came out about 0.2 eV too small. The other two, with silicon and copper chloride, came out 0.6 eV too small, and silicon-rich layers were left out of these rules after that was seen. Ten were measured on (001), where the offset depends on the interface's make-up, and all were calculated on (110). Barriers for electrons missed by 0.34 on average, their changes were no better than predicting none, and the gaps weren't scored.", "properties": {"barrier for holes": {"bar": "missed, with values 0.38 eV off on average against a bar of 0.34, though its error in a change is 0.17 where predicting no change has 0.49", "least_change_taken_as_resolved": "0.65 eV"}}, "failed": {"barrier for electrons": "an error in a change of 0.34 eV, against a bar of 0.17 and 0.33 for predicting no change"}}, "limits": "The atoms are at rest and the interfaces abrupt. Each layer is taken as coherent and uniform, whether or not it could be grown so. This method's gaps are mostly too small, by up to about 0.3 eV in cubic III–V compounds, 0.5 in cubic II–VI ones and 0.9 in ZnO, so it can close a narrow gap that is really open. Real interfaces between families mix and dope each other, which is left out. Against the centre of the top levels in cells of 256 atoms, in r²SCAN without spin–orbit coupling, an alloy's valence edge was mostly within 0.04 eV, but up to 0.12 too low in alloys of very unlike anions, whose highest, partly localised level lay up to 0.18 above it. The small cell also mixes the valleys, so the conduction edge can lie 0.3 eV above the cell's lowest level, and is then uncertain by about 0.1.", "definition": "A barrier is the step in energy that a carrier meets in passing from the first layer into the second, as the mean of the superlattice's two interfaces. For electrons it is the second layer's conduction edge less the first's, and for holes the first layer's valence edge less the second's.", "barriers_eV": {"HSE06": {"electrons": 0.233, "holes": 1.579}, "HSE06 with spin–orbit coupling": {"electrons": 0.233, "holes": 1.674}}, "alignment_as_calculated": "of type I, with both carriers in the first layer, though its smaller barrier is near enough to zero for the method's error to change the type", "first_layer": {"material": "Ge0.875Sn0.125", "cell": "one special quasirandom structure of 32 atoms", "unstrained_a_by_Vegards_law_A": 5.761, "mean_strain_in_plane_percent": -1.93, "strain_along_growth_axis_percent": 1.19, "mean_tensile_stress_in_plane_GPa": -3.3, "mean_bond_lengths_A": {"Ge–Ge": 2.443, "Ge–Sn": 2.57, "Sn–Sn": 2.685}, "band_gap_eV": {"HSE06": 0.369, "HSE06 with spin–orbit coupling": 0.266}, "HSE06_valleys_above_conduction_edge_eV": {"L": [0.38, 0.35, 0.02, 0.0], "Γ": [0.11], "Δ": [0.5, 0.49, 0.23], "X": [0.64, 0.57, 0.28]}, "splitting_of_top_two_valence_bands_from_its_parents_under_this_strain_eV": 0.128, "small_cells_own_highest_level_above_the_valence_edge_eV": 0.014, "structure_before_relaxing": {"cell_A": [[7.99, 0.0, 0.0], [0.0, 11.3, 0.0], [0.0, 0.0, 8.243]], "symbols": ["Ge", "Ge", "Ge", "Ge", "Ge", "Ge", "Ge", "Sn", "Ge", "Ge", "Ge", "Ge", "Ge", "Sn", "Ge", "Sn", "Ge", "Ge", "Ge", "Ge", "Ge", "Ge", "Ge", "Ge", "Ge", "Ge", "Ge", "Ge", "Ge", "Ge", "Sn", "Ge"], "positions_A": [[0.0, 0.0, 1.03], [0.0, 1.412, 3.091], [1.998, 2.825, 3.091], [1.998, 4.238, 1.03], [0.0, 0.0, 5.152], [0.0, 1.412, 7.213], [1.998, 2.825, 7.213], [1.998, 4.238, 5.152], [0.0, 5.65, 1.03], [0.0, 7.062, 3.091], [1.998, 8.475, 3.091], [1.998, 9.888, 1.03], [0.0, 5.65, 5.152], [0.0, 7.062, 7.213], [1.998, 8.475, 7.213], [1.998, 9.888, 5.152], [3.995, 0.0, 1.03], [3.995, 1.412, 3.091], [5.993, 2.825, 3.091], [5.993, 4.238, 1.03], [3.995, 0.0, 5.152], [3.995, 1.412, 7.213], [5.993, 2.825, 7.213], [5.993, 4.238, 5.152], [3.995, 5.65, 1.03], [3.995, 7.062, 3.091], [5.993, 8.475, 3.091], [5.993, 9.888, 1.03], [3.995, 5.65, 5.152], [3.995, 7.062, 7.213], [5.993, 8.475, 7.213], [5.993, 9.888, 5.152]]}, "structure_after_relaxing": {"cell_A": [[7.99, 0.0, 0.0], [0.0, 11.3, 0.0], [0.0, 0.0, 8.244]], "symbols": ["Ge", "Ge", "Ge", "Ge", "Ge", "Ge", "Ge", "Sn", "Ge", "Ge", "Ge", "Ge", "Ge", "Sn", "Ge", "Sn", "Ge", "Ge", "Ge", "Ge", "Ge", "Ge", "Ge", "Ge", "Ge", "Ge", "Ge", "Ge", "Ge", "Ge", "Sn", "Ge"], "positions_A": [[0.002, 0.013, 1.051], [-0.015, 1.428, 3.063], [2.012, 2.745, 3.003], [2.014, 4.179, 1.064], [-0.061, 0.112, 5.135], [-0.033, 1.401, 7.245], [1.994, 2.762, 7.307], [2.008, 4.175, 5.128], [-0.006, 5.535, 1.132], [-0.033, 7.049, 3.049], [1.997, 8.408, 3.004], [2.018, 9.892, 1.053], [-0.081, 5.642, 5.033], [0.049, 6.96, 7.238], [2.089, 8.476, 7.315], [2.011, 9.878, 5.145], [4.002, 0.032, 1.064], [4.007, 1.42, 3.063], [5.971, 2.836, 3.078], [5.975, 4.194, 1.05], [4.055, 0.133, 5.123], [4.024, 1.404, 7.245], [5.991, 2.86, 7.23], [5.967, 4.214, 5.135], [4.002, 5.615, 1.049], [4.023, 7.052, 3.063], [5.989, 8.513, 3.069], [5.985, 9.971, 1.133], [4.057, 5.72, 5.143], [3.965, 6.982, 7.25], [5.923, 8.611, 7.213], [5.98, 9.991, 5.034]]}}, "second_layer": {"material": "In0.3125Al0.6875P", "cell": "one special quasirandom structure of 32 atoms", "unstrained_a_by_Vegards_law_A": 5.595, "mean_strain_in_plane_percent": 0.98, "strain_along_growth_axis_percent": -0.75, "mean_tensile_stress_in_plane_GPa": 1.8, "mean_bond_lengths_A": {"Al–P": 2.39, "In–P": 2.532}, "band_gap_eV": {"HSE06": 2.181, "HSE06 with spin–orbit coupling": 2.173}, "HSE06_valleys_above_conduction_edge_eV": {"X": [0.03, 0.03, 0.0], "Δ": [0.15, 0.15, 0.12], "L": [0.69, 0.66, 0.82, 0.8], "Γ": [0.73]}, "splitting_of_top_two_valence_bands_from_its_parents_under_this_strain_eV": 0.093, "small_cells_own_highest_level_above_the_valence_edge_eV": 0.037, "structure_before_relaxing": {"cell_A": [[7.99, 0.0, 0.0], [0.0, 11.3, 0.0], [0.0, 0.0, 7.866]], "symbols": ["In", "P", "Al", "P", "In", "P", "In", "P", "Al", "P", "In", "P", "Al", "P", "Al", "P", "In", "P", "Al", "P", "Al", "P", "Al", "P", "Al", "P", "Al", "P", "Al", "P", "Al", "P"], "positions_A": [[0.0, 0.0, 0.983], [0.0, 1.412, 2.95], [1.998, 2.825, 2.95], [1.998, 4.238, 0.983], [0.0, 0.0, 4.916], [0.0, 1.412, 6.883], [1.998, 2.825, 6.883], [1.998, 4.238, 4.916], [0.0, 5.65, 0.983], [0.0, 7.062, 2.95], [1.998, 8.475, 2.95], [1.998, 9.888, 0.983], [0.0, 5.65, 4.916], [0.0, 7.062, 6.883], [1.998, 8.475, 6.883], [1.998, 9.888, 4.916], [3.995, 0.0, 0.983], [3.995, 1.412, 2.95], [5.993, 2.825, 2.95], [5.993, 4.238, 0.983], [3.995, 0.0, 4.916], [3.995, 1.412, 6.883], [5.993, 2.825, 6.883], [5.993, 4.238, 4.916], [3.995, 5.65, 0.983], [3.995, 7.062, 2.95], [5.993, 8.475, 2.95], [5.993, 9.888, 0.983], [3.995, 5.65, 4.916], [3.995, 7.062, 6.883], [5.993, 8.475, 6.883], [5.993, 9.888, 4.916]]}, "structure_after_relaxing": {"cell_A": [[7.99, 0.0, 0.0], [0.0, 11.3, 0.0], [0.0, 0.0, 7.853]], "symbols": ["In", "P", "Al", "P", "In", "P", "In", "P", "Al", "P", "In", "P", "Al", "P", "Al", "P", "In", "P", "Al", "P", "Al", "P", "Al", "P", "Al", "P", "Al", "P", "Al", "P", "Al", "P"], "positions_A": [[-0.036, -0.01, 0.992], [0.004, 1.603, 2.947], [2.014, 2.904, 2.96], [2.006, 4.359, 1.076], [-0.032, -0.013, 4.9], [-0.107, 1.532, 6.873], [2.02, 2.893, 6.858], [2.0, 4.38, 4.813], [-0.032, 5.645, 0.978], [-0.11, 6.978, 2.956], [2.012, 8.385, 2.966], [1.995, 9.802, 0.886], [-0.03, 5.644, 4.911], [0.0, 7.043, 6.857], [2.013, 8.401, 6.85], [2.098, 9.895, 5.003], [4.029, -0.009, 0.99], [3.996, 1.512, 3.042], [5.978, 2.893, 2.961], [5.978, 4.25, 0.97], [4.027, -0.003, 4.904], [4.109, 1.44, 6.775], [5.976, 2.891, 6.858], [5.991, 4.27, 4.921], [4.022, 5.641, 0.978], [4.107, 6.955, 2.946], [5.977, 8.39, 2.962], [5.992, 9.691, 0.992], [4.025, 5.643, 4.911], [3.994, 7.021, 6.869], [5.977, 8.389, 6.853], [5.892, 9.784, 4.896]]}}, "superlattice_before_relaxing": {"cell_A": [[7.99, 0.0, 0.0], [0.0, 11.3, 0.0], [0.0, 0.0, 32.195]], "symbols": ["Ge", "Ge", "Ge", "Ge", "Ge", "Ge", "Ge", "Sn", "Ge", "Ge", "Ge", "Ge", "Ge", "Sn", "Ge", "Sn", "Ge", "Ge", "Ge", "Ge", "Ge", "Ge", "Ge", "Ge", "Ge", "Ge", "Ge", "Ge", "Ge", "Ge", "Sn", "Ge", "Ge", "Ge", "Ge", "Ge", "Ge", "Ge", "Ge", "Sn", "Ge", "Ge", "Ge", "Ge", "Ge", "Sn", "Ge", "Sn", "Ge", "Ge", "Ge", "Ge", "Ge", "Ge", "Ge", "Ge", "Ge", "Ge", "Ge", "Ge", "Ge", "Ge", "Sn", "Ge", "In", "P", "Al", "P", "In", "P", "In", "P", "Al", "P", "In", "P", "Al", "P", "Al", "P", "In", "P", "Al", "P", "Al", "P", "Al", "P", "Al", "P", "Al", "P", "Al", "P", "Al", "P", "In", "P", "Al", "P", "In", "P", "In", "P", "Al", "P", "In", "P", "Al", "P", "Al", "P", "In", "P", "Al", "P", "Al", "P", "Al", "P", "Al", "P", "Al", "P", "Al", "P", "Al", "P"], "positions_A": [[0.002, 0.013, 1.051], [7.975, 1.428, 3.063], [2.012, 2.745, 3.003], [2.014, 4.179, 1.064], [7.929, 0.112, 5.135], [7.957, 1.401, 7.245], [1.994, 2.762, 7.307], [2.008, 4.175, 5.128], [7.984, 5.535, 1.132], [7.958, 7.049, 3.049], [1.997, 8.408, 3.004], [2.018, 9.892, 1.053], [7.91, 5.642, 5.033], [0.049, 6.96, 7.238], [2.089, 8.476, 7.315], [2.011, 9.878, 5.145], [4.002, 0.032, 1.064], [4.007, 1.42, 3.063], [5.971, 2.836, 3.078], [5.975, 4.194, 1.05], [4.055, 0.133, 5.123], [4.024, 1.404, 7.245], [5.991, 2.86, 7.23], [5.967, 4.214, 5.135], [4.002, 5.615, 1.049], [4.023, 7.052, 3.063], [5.989, 8.513, 3.069], [5.985, 9.971, 1.133], [4.057, 5.72, 5.143], [3.965, 6.982, 7.25], [5.923, 8.611, 7.213], [5.98, 9.991, 5.034], [0.002, 0.013, 9.295], [7.975, 1.428, 11.307], [2.012, 2.745, 11.247], [2.014, 4.179, 9.308], [7.929, 0.112, 13.379], [7.957, 1.401, 15.489], [1.994, 2.762, 15.551], [2.008, 4.175, 13.372], [7.984, 5.535, 9.376], [7.958, 7.049, 11.293], [1.997, 8.408, 11.248], [2.018, 9.892, 9.297], [7.91, 5.642, 13.277], [0.049, 6.96, 15.482], [2.089, 8.476, 15.559], [2.011, 9.878, 13.389], [4.002, 0.032, 9.308], [4.007, 1.42, 11.307], [5.971, 2.836, 11.322], [5.975, 4.194, 9.294], [4.055, 0.133, 13.368], [4.024, 1.404, 15.489], [5.991, 2.86, 15.474], [5.967, 4.214, 13.379], [4.002, 5.615, 9.293], [4.023, 7.052, 11.307], [5.989, 8.513, 11.313], [5.985, 9.971, 9.377], [4.057, 5.72, 13.387], [3.965, 6.982, 15.494], [5.923, 8.611, 15.457], [5.98, 9.991, 13.278], [7.954, 11.29, 17.48], [0.004, 1.603, 19.435], [2.014, 2.904, 19.448], [2.006, 4.359, 17.564], [7.959, 11.287, 21.388], [7.883, 1.532, 23.361], [2.02, 2.893, 23.346], [2.0, 4.38, 21.301], [7.958, 5.645, 17.466], [7.88, 6.978, 19.444], [2.012, 8.385, 19.454], [1.995, 9.802, 17.374], [7.96, 5.644, 21.399], [0.0, 7.043, 23.345], [2.013, 8.401, 23.339], [2.098, 9.895, 21.492], [4.029, 11.291, 17.478], [3.996, 1.512, 19.53], [5.978, 2.893, 19.449], [5.978, 4.25, 17.458], [4.027, 11.297, 21.392], [4.109, 1.44, 23.263], [5.976, 2.891, 23.346], [5.991, 4.27, 21.409], [4.022, 5.641, 17.466], [4.107, 6.955, 19.434], [5.977, 8.39, 19.45], [5.992, 9.691, 17.48], [4.025, 5.643, 21.399], [3.994, 7.021, 23.357], [5.977, 8.389, 23.341], [5.892, 9.784, 21.384], [7.954, 11.29, 25.334], [0.004, 1.603, 27.288], [2.014, 2.904, 27.301], [2.006, 4.359, 25.418], [7.959, 11.287, 29.242], [7.883, 1.532, 31.214], [2.02, 2.893, 31.2], [2.0, 4.38, 29.154], [7.958, 5.645, 25.319], [7.88, 6.978, 27.297], [2.012, 8.385, 27.307], [1.995, 9.802, 25.227], [7.96, 5.644, 29.252], [0.0, 7.043, 31.198], [2.013, 8.401, 31.192], [2.098, 9.895, 29.345], [4.029, 11.291, 25.331], [3.996, 1.512, 27.383], [5.978, 2.893, 27.302], [5.978, 4.25, 25.312], [4.027, 11.297, 29.245], [4.109, 1.44, 31.117], [5.976, 2.891, 31.199], [5.991, 4.27, 29.263], [4.022, 5.641, 25.319], [4.107, 6.955, 27.287], [5.977, 8.39, 27.304], [5.992, 9.691, 25.333], [4.025, 5.643, 29.253], [3.994, 7.021, 31.21], [5.977, 8.389, 31.194], [5.892, 9.784, 29.237]]}, "superlattice_after_relaxing": {"cell_A": [[7.99, 0.0, 0.0], [0.0, 11.3, 0.0], [0.0, 0.0, 32.195]], "symbols": ["Ge", "Ge", "Ge", "Ge", "Ge", "Ge", "Ge", "Sn", "Ge", "Ge", "Ge", "Ge", "Ge", "Sn", "Ge", "Sn", "Ge", "Ge", "Ge", "Ge", "Ge", "Ge", "Ge", "Ge", "Ge", "Ge", "Ge", "Ge", "Ge", "Ge", "Sn", "Ge", "Ge", "Ge", "Ge", "Ge", "Ge", "Ge", "Ge", "Sn", "Ge", "Ge", "Ge", "Ge", "Ge", "Sn", "Ge", "Sn", "Ge", "Ge", "Ge", "Ge", "Ge", "Ge", "Ge", "Ge", "Ge", "Ge", "Ge", "Ge", "Ge", "Ge", "Sn", "Ge", "In", "P", "Al", "P", "In", "P", "In", "P", "Al", "P", "In", "P", "Al", "P", "Al", "P", "In", "P", "Al", "P", "Al", "P", "Al", "P", "Al", "P", "Al", "P", "Al", "P", "Al", "P", "In", "P", "Al", "P", "In", "P", "In", "P", "Al", "P", "In", "P", "Al", "P", "Al", "P", "In", "P", "Al", "P", "Al", "P", "Al", "P", "Al", "P", "Al", "P", "Al", "P", "Al", "P"], "positions_A": [[-0.038, 0.016, 1.095], [7.953, 1.553, 3.024], [1.999, 2.884, 2.927], [1.997, 4.418, 1.05], [7.935, 0.272, 5.109], [7.957, 1.556, 7.208], [1.992, 2.914, 7.304], [2.015, 4.268, 5.093], [7.943, 5.766, 0.994], [7.941, 7.215, 2.981], [1.992, 8.558, 2.986], [1.986, 9.912, 0.957], [7.92, 5.746, 4.931], [0.053, 7.082, 7.142], [2.087, 8.612, 7.281], [2.012, 10.028, 5.12], [4.024, -0.004, 1.023], [4.021, 1.547, 2.94], [5.976, 3.007, 3.034], [5.979, 4.297, 0.963], [4.041, 0.309, 5.049], [4.022, 1.56, 7.186], [5.991, 3.011, 7.206], [5.961, 4.344, 5.108], [4.031, 5.763, 1.068], [4.033, 7.223, 3.057], [5.987, 8.685, 3.047], [5.995, 9.865, 0.93], [4.047, 5.844, 5.1], [3.963, 7.116, 7.203], [5.926, 8.747, 7.165], [5.972, 10.169, 5.001], [-0.003, 0.151, 9.229], [7.977, 1.562, 11.229], [2.015, 2.885, 11.24], [2.013, 4.336, 9.302], [7.935, 0.254, 13.287], [7.946, 1.537, 15.36], [1.996, 2.883, 15.51], [2.009, 4.355, 13.353], [7.979, 5.694, 9.32], [7.96, 7.216, 11.236], [2.0, 8.57, 11.218], [2.015, 10.037, 9.257], [7.91, 5.825, 13.224], [0.043, 6.927, 15.548], [2.082, 8.469, 15.499], [2.007, 9.999, 13.393], [4.005, 0.168, 9.231], [4.008, 1.546, 11.234], [5.972, 2.97, 11.298], [5.975, 4.34, 9.273], [4.048, 0.269, 13.298], [4.041, 1.54, 15.389], [5.996, 2.998, 15.396], [5.971, 4.397, 13.329], [4.005, 5.766, 9.255], [4.023, 7.212, 11.257], [5.988, 8.671, 11.311], [5.986, 10.101, 9.347], [4.062, 5.894, 13.33], [3.978, 6.983, 15.517], [5.939, 8.632, 15.471], [5.981, 10.125, 13.316], [7.98, 11.276, 17.426], [0.015, 1.469, 19.486], [2.027, 2.734, 19.519], [2.029, 4.094, 17.562], [7.955, 11.13, 21.421], [7.884, 1.386, 23.398], [2.022, 2.748, 23.362], [1.999, 4.263, 21.327], [7.978, 5.376, 17.647], [7.891, 6.833, 19.523], [2.019, 8.251, 19.461], [2.024, 9.763, 17.437], [7.962, 5.518, 21.477], [0.002, 6.911, 23.414], [2.015, 8.263, 23.377], [2.097, 9.74, 21.521], [4.019, 11.318, 17.501], [3.99, 1.379, 19.65], [5.973, 2.715, 19.514], [5.967, 4.086, 17.525], [4.029, 11.133, 21.463], [4.112, 1.297, 23.321], [5.978, 2.75, 23.377], [5.995, 4.142, 21.445], [4.012, 5.47, 17.499], [4.1, 6.8, 19.462], [5.974, 8.238, 19.506], [5.986, 9.764, 17.712], [4.028, 5.511, 21.446], [3.995, 6.885, 23.407], [5.978, 8.248, 23.393], [5.892, 9.624, 21.442], [7.956, 11.166, 25.396], [0.002, 1.481, 27.361], [2.012, 2.781, 27.324], [2.006, 4.217, 25.435], [7.959, 11.169, 29.327], [7.905, 1.366, 31.366], [2.028, 2.786, 31.249], [1.998, 4.241, 29.173], [7.96, 5.502, 25.364], [7.876, 6.836, 27.336], [2.011, 8.239, 27.322], [1.996, 9.675, 25.257], [7.961, 5.499, 29.286], [-0.001, 7.012, 31.153], [2.01, 8.369, 31.21], [2.097, 9.786, 29.327], [4.028, 11.164, 25.401], [3.995, 1.401, 27.446], [5.979, 2.77, 27.332], [5.98, 4.112, 25.34], [4.022, 11.17, 29.291], [4.086, 1.265, 31.219], [5.97, 2.726, 31.242], [5.991, 4.117, 29.305], [4.022, 5.498, 25.362], [4.109, 6.81, 27.336], [5.977, 8.251, 27.31], [5.992, 9.565, 25.363], [4.022, 5.498, 29.307], [3.99, 6.984, 31.213], [5.975, 8.348, 31.16], [5.889, 9.685, 29.197]]}, "run_times": ["r²SCAN+rVV10 relaxation of a strained layer in VASP, 2 runs (32 atoms): 1,006 to 2,469 s each on 16 vCPUs (AMD EPYC).", "r²SCAN and HSE06 levels of a strained layer in VASP, 2 runs (32 atoms): 638 to 4,764 s each on 16 vCPUs (AMD EPYC, Intel Xeon).", "r²SCAN levels of a strained layer, without and with spin–orbit coupling, in VASP, 2 runs (32 atoms): 507 to 1,335 s each on 16 vCPUs (AMD EPYC).", "r²SCAN relaxation of the superlattice in VASP, 2 runs (128 atoms): 1,442 to 6,268 s each on 60 vCPUs (AMD EPYC, Intel Xeon)."]}